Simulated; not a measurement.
{"formula": "BaLaAgO3", "space_group": "P2_1/m", "property": "infrared spectrum", "method": {"name": "r²SCAN, from the harmonic vibrations at Γ and the Born charges", "program": "dft", "known_error": "In our tests of r²SCAN on 200 measured infrared and Raman lines of 41 crystals, half of the frequencies were within 1.6% and nine in ten within 7%, soft ones worst, but no intensity was compared with a measurement."}, "notes": ["By symmetry, the optical modes are 12Ag + 6Bg, seen in Raman spectra alone; and 5Au + 10Bu, seen in infrared spectra alone.", "Only a few kinds of bond are examined in naming a mode's motion, so it may also stretch others.", "The lines are at their harmonic, transverse frequencies. Stability away from Γ wasn't calculated. Intensities are areas, averaged over directions and for a mole of the formula as it's written. A relative one has the largest as 100, and is null where symmetry forbids the line. Brackets give the direction of the field that is absorbed. Only the main shares of the kinetic energy are given.", "The remaining notes are on the crystal's structure and ground state.", "r²SCAN puts Cu's and Ag's filled d levels too high, so such a compound's gap is typically 0.8 to 1.5 eV too narrow, and can close."], "caution": "Some of these results are doubtful; see the notes after them.", "structure": {"cell": {"a": 7, "b": 3.85, "c": 9.408, "beta": 104.71}, "sites": [["Ag", "2e", 0.2066, 0.25, 0.0036], ["Ba", "2e", 0.4658, 0.25, 0.6853], ["La", "2e", 0.0314, 0.25, 0.3339], ["O", "2e", 0.151, 0.25, 0.7802], ["O", "2e", 0.299, 0.25, 0.2274], ["O", "2e", 0.799, 0.25, 0.5005]], "relaxed_in": "r²SCAN", "starting_structure": "a calculated one from the Alexandria database"}, "values": {"infrared_active_lines": 15, "strongest_line_cm-1": 181, "its_intensity_km_per_mol": 873, "total_intensity_km_per_mol": 3844, "highest_polar_longitudinal_frequency_cm-1": 601, "lines": [{"frequency_cm-1": 42, "symmetry": "Ag", "relative_intensity": null, "raman_active": true, "kinetic_energy": "Ba 41%, Ag 31%, La 22%"}, {"frequency_cm-1": 48, "symmetry": "Bg", "relative_intensity": null, "raman_active": true, "kinetic_energy": "Ba 61%, Ag 28%"}, {"frequency_cm-1": 52, "symmetry": "Ag", "relative_intensity": null, "raman_active": true, "kinetic_energy": "Ag 48%, Ba 35%"}, {"frequency_cm-1": 61, "symmetry": "Bg", "relative_intensity": null, "raman_active": true, "kinetic_energy": "Ag 53%, La 34%"}, {"frequency_cm-1": 65, "symmetry": "Bu (⊥ b)", "relative_intensity": 1, "raman_active": false, "kinetic_energy": "Ba 63%, La 29%"}, {"frequency_cm-1": 69, "symmetry": "Au (∥ b)", "relative_intensity": 0, "raman_active": false, "kinetic_energy": "Ba 48%, La 45%"}, {"frequency_cm-1": 70, "symmetry": "Ag", "relative_intensity": null, "raman_active": true, "kinetic_energy": "Ag 49%, Ba 32%"}, {"frequency_cm-1": 80, "symmetry": "Au (∥ b)", "relative_intensity": 3, "raman_active": false, "kinetic_energy": "Ag 74%"}, {"frequency_cm-1": 81, "symmetry": "Bu (⊥ b)", "relative_intensity": 2, "raman_active": false, "kinetic_energy": "Ag 73%"}, {"frequency_cm-1": 94, "symmetry": "Bg", "relative_intensity": null, "raman_active": true, "kinetic_energy": "La 56%, Ba 23%, Ag 18%"}, {"frequency_cm-1": 96, "symmetry": "Ag", "relative_intensity": null, "raman_active": true, "kinetic_energy": "Ba 43%, Ag 26%, La 21%"}, {"frequency_cm-1": 145, "symmetry": "Bu (⊥ b)", "relative_intensity": 19, "raman_active": false, "kinetic_energy": "Ag 39%, La 36%, O 16%"}, {"frequency_cm-1": 149, "symmetry": "Bu (⊥ b)", "relative_intensity": 33, "raman_active": false, "kinetic_energy": "Ba 38%, O 35%"}, {"frequency_cm-1": 157, "symmetry": "Ag", "relative_intensity": null, "raman_active": true, "kinetic_energy": "La 64%, Ag 16%"}, {"frequency_cm-1": 169, "symmetry": "Ag", "relative_intensity": null, "raman_active": true, "kinetic_energy": "La 56%, Ba 24%"}, {"frequency_cm-1": 181, "symmetry": "Au (∥ b)", "relative_intensity": 100, "raman_active": false, "kinetic_energy": "O 92%", "motion": "stretches La–O"}, {"frequency_cm-1": 209, "symmetry": "Bg", "relative_intensity": null, "raman_active": true, "kinetic_energy": "O 100%", "motion": "stretches La–O"}, {"frequency_cm-1": 235, "symmetry": "Bu (⊥ b)", "relative_intensity": 36, "raman_active": false, "kinetic_energy": "O 55%, La 33%", "motion": "stretches La–O"}, {"frequency_cm-1": 235, "symmetry": "Ag", "relative_intensity": null, "raman_active": true, "kinetic_energy": "O 93%", "motion": "stretches La–O"}, {"frequency_cm-1": 267, "symmetry": "Ag", "relative_intensity": null, "raman_active": true, "kinetic_energy": "O 91%", "motion": "stretches La–O"}, {"frequency_cm-1": 269, "symmetry": "Au (∥ b)", "relative_intensity": 0, "raman_active": false, "kinetic_energy": "O 93%", "motion": "turns AgO₂ groups"}, {"frequency_cm-1": 273, "symmetry": "Bg", "relative_intensity": null, "raman_active": true, "kinetic_energy": "O 93%", "motion": "turns AgO₂ groups"}, {"frequency_cm-1": 298, "symmetry": "Bg", "relative_intensity": null, "raman_active": true, "kinetic_energy": "O 94%", "motion": "turns AgO₂ groups"}, {"frequency_cm-1": 298, "symmetry": "Bu (⊥ b)", "relative_intensity": 62, "raman_active": false, "kinetic_energy": "O 91%"}, {"frequency_cm-1": 299, "symmetry": "Ag", "relative_intensity": null, "raman_active": true, "kinetic_energy": "O 91%", "motion": "turns AgO₂ groups"}, {"frequency_cm-1": 304, "symmetry": "Au (∥ b)", "relative_intensity": 42, "raman_active": false, "kinetic_energy": "O 96%", "motion": "turns AgO₂ groups"}, {"frequency_cm-1": 325, "symmetry": "Bu (⊥ b)", "relative_intensity": 92, "raman_active": false, "kinetic_energy": "O 92%", "motion": "stretches La–O"}, {"frequency_cm-1": 410, "symmetry": "Bu (⊥ b)", "relative_intensity": 13, "raman_active": false, "kinetic_energy": "O 98%", "motion": "turns AgO₂ groups"}, {"frequency_cm-1": 431, "symmetry": "Ag", "relative_intensity": null, "raman_active": true, "kinetic_energy": "O 97%", "motion": "stretches La–O"}, {"frequency_cm-1": 477, "symmetry": "Bu (⊥ b)", "relative_intensity": 1, "raman_active": false, "kinetic_energy": "O 99%", "motion": "stretches Ag–O symmetrically"}, {"frequency_cm-1": 506, "symmetry": "Ag", "relative_intensity": null, "raman_active": true, "kinetic_energy": "O 85%, Ag 15%", "motion": "stretches Ag–O antisymmetrically"}, {"frequency_cm-1": 555, "symmetry": "Bu (⊥ b)", "relative_intensity": 35, "raman_active": false, "kinetic_energy": "O 88%", "motion": "stretches Ag–O antisymmetrically"}, {"frequency_cm-1": 559, "symmetry": "Ag", "relative_intensity": null, "raman_active": true, "kinetic_energy": "O 97%", "motion": "stretches Ag–O symmetrically"}]}, "ground_state": {"method": "r²SCAN", "program": "dft", "energy_above_hull_meV_per_atom": 47, "magnetic_order": "none"}, "notes_on_the_results": {"notes": ["The second strongest line, at 325 cm⁻¹, is 92% as strong as the strongest, so a small error could make them change places.", "The Born charges, as means over directions and each element's atoms, are 0.53 for Ag, 2.80 for Ba, 3.99 for La and −2.44 for O. A line's dipole needn't follow from the mean Born charges, since their principal values run from −0.08 to 1.68 for Ag and from 2.08 to 3.56 for Ba."]}, "run_times": {"this_property": ["r²SCAN DFPT Γ-point phonons, permittivity and Born charges with their ground state (12 atoms, 36 k-points, further k-points of its own for the field's response): 39 s on 16 vCPUs (AMD EPYC)."]}}